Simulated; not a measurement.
{"formula": "CsBa2Al2F11", "space_group": "I4/mmm", "property": "relaxed structure and formation energy", "method": {"name": "r²SCAN", "program": "dft", "known_error": "On oxides and halides in our tests, it missed measured formation enthalpies by 0.07 eV per atom and volumes by 1% on average. Its competing phases and elements may have used any of our builds. Put on one zero, their energies agreed within 0.13 meV per atom in nine of ten, but about one magnetic run in fifty ended in another state."}, "notes": ["A learned potential took the relaxation's first steps, and DFT finished it. No distortion of lower symmetry was looked for, except any that an order of spins or orbitals brings, so the crystal may be unstable against one.", "The hull is built from a list of measured and predicted phases of these elements, in the same method. Most of those were relaxed by a learned potential and then loosely by DFT, which in a few left the potential's cell as it was.", "A label such as F1 counts that element's sites, in the structure's order.", "The formation energy is relative to bcc Cs, bcc Ba, fcc Al and F₂ molecules.", "Our list of phases has no other structure of this formula, so none was compared.", "The gap of a halide in r²SCAN is typically 25 to 35% too narrow, by our tests."], "values": {"formation_energy_eV_per_atom": -3.958, "energy_above_hull_meV_per_atom": 0, "cohesive_energy_eV_per_atom": 5.31, "band_gap_eV": 8.16, "gap_is_direct": false, "least_direct_gap_eV": 8.29, "density_g_per_cm3": 4.27, "volume_Å3_per_atom": 16.28, "magnetic_order": "none", "dimensions_of_bonding": 3, "is_polar": false, "nearest_neighbours_Å": {"Al–F": 1.8, "Ba–F": 2.76, "Cs–F": 3.08}, "neighbours": {"Cs": "8 F at 3.08 Å [CsF₈ cube; 2 more F at 3.64 Å]", "Ba": "12 F (8 at 2.76 and 4 at 2.99 Å) [distorted BaF₁₂ cuboctahedron]", "Al": "6 F (5 at 1.80 and 1 at 1.84 Å) [AlF₆ octahedron]", "F1": "2 Al at 1.80 Å (180° apart)", "F2": "1 Al at 1.84 Å and 4 Ba at 2.99 Å", "F3": "1 Al at 1.80 Å, 2 Ba at 2.76 Å and 1 Cs at 3.08 Å"}, "shortest_distances_of_other_pairs_Å": {"Ba–Al": 3.51, "Al–Al": 3.6}, "lowest_mixture_of_other_formulas": [{"formula": "CsBaAlF6", "space_group": "P4/nmm", "share_of_atoms": 0.469, "formation_energy_eV_per_atom": -3.862, "structure_is_from": "our own calculations"}, {"formula": "Ba3Al2F12", "space_group": "Pnnm", "share_of_atoms": 0.354, "formation_energy_eV_per_atom": -4.107, "structure_is_from": "the Materials Project"}, {"formula": "CsBaAl3F12", "space_group": "C2/c", "share_of_atoms": 0.177, "formation_energy_eV_per_atom": -3.89, "structure_is_by_analogy": true}], "energy_above_that_mixture_meV_per_atom": -4}, "structure": {"cell": {"a": 5.979, "c": 14.575}, "sites": [["Cs", "2a", 0, 0, 0], ["Ba", "4d", 0, 0.5, 0.25], ["Al", "4e", 0, 0, 0.3763], ["F", "2b", 0, 0, 0.5], ["F", "4e", 0, 0, 0.2499], ["F", "16m", 0.2129, 0.2129, 0.37]], "relaxed_in": "r²SCAN", "before_relaxation": {"source": "a calculated one, made by putting other elements into a structure from the Materials Project or the Crystallography Open Database and relaxing it with the learned potential PET-OMat", "space_group": "I4/mmm", "cell": {"a": 6.009, "c": 15.064}, "sites": [["Cs", "2a", 0, 0, 0], ["Ba", "4d", 0, 0.5, 0.25], ["Al", "4e", 0, 0, 0.3781], ["F", "2b", 0, 0, 0.5], ["F", "4e", 0, 0, 0.2532], ["F", "16m", 0.2141, 0.2141, 0.3709]]}}, "notes_on_the_results": {"notes": ["Through its 12 F, Ba shares faces with 4 Ba and 4 Al, and corners with 4 Ba. Through its 6 F, Al shares faces with 4 Ba, and a corner with 1 Al (Al–F–Al 180°). That count leaves out Cs.", "No moments survive from a start with parallel spins.", "The band gap is indirect, from a point near k = (0.18, 0.18, 1) to Γ. The least direct gap lies at Γ. Here k is in the reciprocal axes of the conventional cell."]}, "run_times": {"relaxation_and_ground_state": ["The learned potential PET-MAD, first guess at the structure, which DFT may not use (16 atoms): 13 s on 4 vCPUs (Intel Xeon).", "r²SCAN single point, 2 runs (16 atoms): 12 s (32 k-points, spin-polarised) and 13 s (147 k-points) on 4 vCPUs (Intel Xeon).", "r²SCAN relaxation (16 atoms, 32 k-points, 6 steps): 13 s on 4 vCPUs (AMD EPYC).", "r²SCAN single point with band energies, 2 runs (16 atoms, 32 k-points): 14 s (bands at 25 k-points) and 17 s (bands at 40 k-points) on 4 vCPUs.", "Together these used 5.5 vCPU-minutes."]}}